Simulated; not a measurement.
{"formula": "RaLa2Br8", "space_group": "C2/m", "property": "band gap", "method": {"name": "HSE06, without phonons or spin–orbit coupling, but for the values that name the coupling", "program": "dft"}, "notes": ["The change that spin–orbit coupling makes to the gap is from HSE06 made self-consistent with it.", "Coordinates of k are in the reciprocal axes of the conventional cell.", "The remaining notes are on the crystal's structure and ground state.", "Nearly all the compounds of Ra from which the hull is built are copies of like elements' compounds, so a missing competing phase is likelier than usual."], "values": {"band_gap_eV": 4.55, "gap_type": "direct", "valence_top_at": "Γ", "conduction_bottom_at": "Γ", "least_direct_gap_eV": 4.55, "band_gap_with_spin_orbit_eV": 4.42, "least_direct_gap_with_spin_orbit_eV": 4.42}, "structure": {"cell": {"a": 9.213, "b": 13.526, "c": 5.785, "beta": 103.78}, "sites": [["Ra", "2a", 0, 0, 0], ["La", "4h", 0, 0.3195, 0.5], ["Br", "4g", 0, 0.2486, 0], ["Br", "4i", 0.3839, 0, 0.1938], ["Br", "8j", 0.192, 0.1304, 0.5809]], "relaxed_in": "r²SCAN+rVV10", "starting_structure": "a guess, made by putting other elements into a known structure and scaling its cell"}, "ground_state": {"method": "r²SCAN+rVV10", "program": "dft", "energy_above_hull_meV_per_atom": 28, "band_gap_eV": 3.63, "band_gap_with_spin_orbit_eV": 3.45, "magnetic_order": "none"}, "notes_on_the_results": {"notes": ["The valence bands are as high at the zone-boundary point k = (0, 1, 0.5), to within 0.01 eV."], "on_the_method": {"known_error": "In our tests on ten ionic halides to which it gave 4 to 6 eV, HSE06 was 1.1 to 2.6 eV narrower than the measured band gap."}}, "run_times": {"this_property": ["HSE06 single point with band energies, 2 runs (11 atoms): 19 s (16 k-points, bands at 5 k-points) and 21 s (12 k-points, bands at 2 k-points) on 16 vCPUs (Intel Xeon).", "HSE06+SOC single point with band energies (11 atoms, 12 k-points, bands at 2 k-points): 5.9 min on 32 vCPUs (Intel Xeon).", "Together these used 3.3 vCPU-hours."]}}